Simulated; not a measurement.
{"material": "GaN with Y on 33.3% of the cation sites, as a (0001) film at -3% biaxial strain", "series": ["GaN with 16 X on cation sites, in a cell of 48 formula units, as a film at -3% strain: the element X changes", "GaN with n Y on cation sites, in a cell of 48 formula units, as a film at -3% strain: the number n changes", "GaN with 16 Y on cation sites, in a cell of 48 formula units, as a film: the strain changes"], "method": "Plane-wave PAW DFT in our DFT code, with static nuclei, in a neutral periodic cell of 48 formula units, Ga32Y16N48. Structures were searched with the learned potential PET-MAD, which also proposed the steps, and relaxed on r²SCAN+rVV10's forces at the k-point (¼, ¼, ¼). Values in r²SCAN, PBEsol and LDA are each relaxed again in that functional, on its own lattice, and HSE06's are single points on the r²SCAN+rVV10 structures. Energies, gaps and charges are taken on four k-points that include Γ, after a search for lower electronic states, which also tries spin in the main method, and in the others if the gap is narrow. A gap is between the last filled and the first empty level there, a defect's included. The smooth cutoff is centred at 570 eV, or 510 eV in HSE06. The film is a bulk cell with no surfaces, whose plane is held at this strain from the same composition's stress-free wurtzite phase (positive is tensile). Its height is free. The cations are in one fixed quasi-random arrangement. Coordinations are Hoppe's effective ones, with their weighted bond lengths. The dopants' and vacancies' sites aren't searched again in the reversed state, so it can differ in energy. Uniform reversal is a climbing elastic band on which the columns of atoms along c are held in step. The atoms are otherwise free. A barrier is its top over the starting state. That top wasn't tested for a second unstable direction, so a lower way may lie beside it. The polarisation is half the charge that a reversal moves along c, by Berry phases. Those phases, and the images' and the reversed state's energies, are at (¼, ¼, ¼). The steepest slope is the field along c at which the band's own path would run downhill throughout. Nothing is relaxed in a field, so it only estimates the intrinsic coercive field. Real films switch by nuclei and moving walls, at lower fields. The free path holds no atoms, and its barrier depends on the cell's size. It was searched with PET-MAD, on which its way between the saddles rests. The other methods have only the saddle that is highest in the main one.", "known_errors": ["The checks against measurements give mean differences, for r²SCAN+rVV10 unless another method is named. Our marks were set beforehand. A value's is in brackets, and changes between compositions or stresses have to be within 50% of their size, with 80% going the right way.", "The polarisation, against the remanent one of AlScN, AlBN, AlYN, AlGdN, GaScN and ZnMgO films: 7% off on 15 values (mark 10%); the changes are 37% off; 6 of 6 go the right way. This met our marks.", "The steepest slope of a uniform reversal's energy against its polarisation, in stress-free cells, against alloy films' coercive fields: 4.0 times as large on 9 values (mark 50%). This missed our marks. In clamped AlScN it's 6 times. Films switch by nuclei and moving walls.", "That slope's relative changes, against those of coercive fields: the changes are 39% off; 12 of 14 go the right way. This met our marks.", "Barriers have no measured values. Other dopants weren't checked, nor the effects of vacancies.", "VASP's r²SCAN+rVV10 differs by 1% on 6 barriers (of 228 meV per formula unit on average).", "In undoped crystals, on 24 barriers (of 409 meV per formula unit on average), the differences from the RPA are 3% for r²SCAN+rVV10, 4% for r²SCAN, 8% for PBEsol, 4% for LDA and 2% for HSE06.", "The free path is searched twice, the second time harder, and the lower sound one is kept. ", "Our DFT code warns that the Berry phases' mesh is coarse, but 2×2×4 k-points changed 7 polarisations by 0.2% at most.", "Another quasi-random arrangement of the dopants changed 12 uniform barriers by 4% on average, and 19 meV per formula unit at most."], "starting_state": {"r²SCAN+rVV10": {"a_A": 3.296, "c_A": 5.469, "c_over_a": 1.659, "mean_u": 0.3755, "least_and_most_buckling_of_a_column_A": [0.43, 0.85], "volume_per_cation_site_A3": 25.72, "by_element": {"Ga": {"coordination": 4.0, "bond_A": 1.954, "bader_charge_e": 1.62}, "Y": {"coordination": 4.0, "bond_A": 2.214, "bader_charge_e": 1.96}, "N": {"coordination": 3.6, "bond_A": 2.0, "bader_charge_e": -1.73}}, "mean_stress_in_the_plane_GPa": -7.1}, "gap_eV": {"r²SCAN+rVV10": 2.29, "HSE06": 3.11}}, "uniform_reversal": {"by the layered hexagonal structure": {"motion": "Each buckled layer flattens, and buckles the other way.", "barrier_meV_per_formula_unit": {"r²SCAN+rVV10": 433.6, "r²SCAN": 415.3, "PBEsol": 410.0, "LDA": 434.3, "HSE06": 420.9}, "polarisation_uC_per_cm2": {"r²SCAN+rVV10": 122.1, "r²SCAN": 121.5, "PBEsol": 122.0, "LDA": 124.5}, "steepest_slope_as_a_field_there_and_back_MV_per_cm": {"r²SCAN+rVV10": [39.8, 40.6], "r²SCAN": [38.5, 39.3], "PBEsol": [38.0, 39.7], "LDA": [40.1, 42.9]}, "reversed_state's_energy_meV_per_formula_unit": {"r²SCAN+rVV10": 2.9, "r²SCAN": 3.4, "PBEsol": 2.6, "LDA": 2.5}, "r²SCAN+rVV10": {"anions'_mean_travel_against_the_cations_A": 1.355, "effective_charge_of_an_anion_over_that_travel_e": -2.89, "images": {"charge_switched_uC_per_cm2": [0.0, 1.8, 7.5, 24.1, 46.0, 67.3, 86.6, 104.8, 121.8, 139.9, 164.5, 189.2, 212.5, 232.1, 242.1, 244.1, 244.2], "energy_meV_per_formula_unit": [0.0, 8.3, 46.6, 143.7, 261.7, 346.1, 391.3, 412.6, 426.3, 433.8, 411.4, 331.2, 205.6, 83.6, 21.6, 6.3, 2.9], "largest_force_left_eV_per_A": 0.07}}, "top": {"r²SCAN+rVV10": {"a_A": 3.296, "c_A": 5.743, "c_over_a": 1.743, "mean_u": 0.52, "least_and_most_buckling_of_a_column_A": [-0.16, -0.06], "volume_per_cation_site_A3": 27.01, "by_element": {"Ga": {"coordination": 3.2, "bond_A": 1.862, "bader_charge_e": 1.59}, "Y": {"coordination": 4.0, "bond_A": 2.205, "bader_charge_e": 1.99}, "N": {"coordination": 2.8, "bond_A": 1.909, "bader_charge_e": -1.72}}, "mean_stress_in_the_plane_GPa": -14.7}, "gap_eV": {"r²SCAN+rVV10": 1.69, "HSE06": 2.4}}}}, "lowest_free_path_found": {"search": "PET-MAD relaxed 10 paths, towards 1 reversed state. The one that was kept, by its r²SCAN+rVV10 top, began as the route by the layered hexagonal structure, taken by single columns. It has 20 high summits in PET-MAD, of which r²SCAN+rVV10 refined 1.", "barrier_meV_per_formula_unit": {"r²SCAN+rVV10": 51.3, "r²SCAN": 42.6, "PBEsol": 48.0, "LDA": 54.5, "HSE06": 37.1}, "r²SCAN+rVV10": {"barrier_eV_per_cell": 2.46, "barrier_over_the_lowest_uniform_one": 0.12, "columns_at_the_top": {"under a fifth of the way": 12, "on their way": 1, "over four fifths of the way": 11}}, "top": {"r²SCAN+rVV10": {"a_A": 3.296, "c_A": 5.664, "c_over_a": 1.719, "mean_u": 0.4896, "least_and_most_buckling_of_a_column_A": [-0.92, 0.91], "volume_per_cation_site_A3": 26.64, "by_element": {"Ga": {"coordination": 3.9, "bond_A": 1.946, "bader_charge_e": 1.62}, "Y": {"coordination": 4.0, "bond_A": 2.221, "bader_charge_e": 1.98}, "N": {"coordination": 3.5, "bond_A": 1.995, "bader_charge_e": -1.74}}, "mean_stress_in_the_plane_GPa": -6.1}, "gap_eV": {"r²SCAN+rVV10": 2.25, "HSE06": 3.06}}}, "changes": {"from": "GaN with Y on 33.3% of the cation sites, as a (0001) film at 0% biaxial strain", "the barrier to uniform reversal by the layered hexagonal structure, in meV per formula unit": {"r²SCAN+rVV10": 106.2, "r²SCAN": 92.5, "PBEsol": 104.0, "LDA": 112.5, "HSE06": 94.9, "methods_agree_on_the_sign": "yes"}, "the barrier on the lowest free path found, in meV per formula unit": {"r²SCAN+rVV10": 0.8, "r²SCAN": -3.0, "PBEsol": -0.3, "LDA": 2.3, "HSE06": -5.8, "methods_agree_on_the_sign": "no"}, "the polarisation that reverses by the layered hexagonal structure, in μC/cm²": {"r²SCAN+rVV10": 16.0, "r²SCAN": 15.5, "PBEsol": 15.9, "LDA": 16.7, "methods_agree_on_the_sign": "yes"}}, "r²SCAN+rVV10_structure_at_the_top_by_the_layered_hexagonal_structure": {"cell_A": [[9.887, 0.0, 0.0], [0.0, 11.416, 0.0], [0.0, 0.0, 11.486]], "fractional_positions": {"Ga": "0.0035 0.0298 0.9824; 0.1597 0.2567 0.9496; 0.0000 0.1565 0.2498; 0.9846 0.9992 0.4396; 0.1503 0.2529 0.4841; 0.9790 0.1679 0.6629; 0.1530 0.4168 0.7046; 0.0165 0.6849 0.1953; 0.1605 0.9220 0.2449; 0.9725 0.4985 0.4575; 0.0017 0.6655 0.7290; 0.1640 0.9244 0.6986; 0.3289 0.1697 0.2059; 0.4863 0.3968 0.2173; 0.5136 0.2494 0.4773; 0.3326 0.4967 0.9777; 0.5021 0.7257 0.9867; 0.5086 0.9256 0.2273; 0.5119 0.7545 0.4492; 0.5139 0.9124 0.6762; 0.8259 0.2509 0.9781; 0.6702 0.1563 0.1764; 0.6747 0.9944 0.4611; 0.8186 0.2431 0.4291; 0.6795 0.1633 0.7327; 0.8456 0.4167 0.7055; 0.6568 0.5050 0.9849; 0.8409 0.9297 0.1775; 0.6632 0.4982 0.4442; 0.8319 0.7459 0.4606; 0.6991 0.6776 0.7087; 0.8484 0.9232 0.7317", "Y": "0.1503 0.4004 0.2364; 0.0020 0.4867 0.9652; 0.1986 0.7737 0.9547; 0.1568 0.7519 0.4823; 0.3362 0.0060 0.0039; 0.4953 0.2648 0.9606; 0.3439 0.0259 0.4329; 0.3250 0.1632 0.7160; 0.5246 0.4182 0.7112; 0.3451 0.6540 0.2425; 0.3323 0.4789 0.4801; 0.3526 0.6756 0.7303; 0.6473 0.9844 0.9390; 0.8162 0.4135 0.2140; 0.8502 0.7541 0.9633; 0.6828 0.6789 0.2273", "N": "0.9908 0.9983 0.2463; 0.1723 0.2120 0.2776; 0.9807 0.1632 0.4757; 0.1255 0.4111 0.4426; 0.0031 0.0076 0.6983; 0.1328 0.2597 0.6800; 0.9940 0.1897 0.9595; 0.1929 0.4002 0.0186; 0.9880 0.5275 0.1922; 0.1664 0.7599 0.2486; 0.9696 0.6497 0.5144; 0.1575 0.9377 0.4380; 0.0011 0.4975 0.7542; 0.1562 0.7600 0.6982; 0.0344 0.6650 0.9377; 0.1437 0.9394 0.0301; 0.3418 0.0053 0.2264; 0.4960 0.2383 0.1835; 0.3368 0.2027 0.5140; 0.5361 0.4037 0.5165; 0.3399 0.9725 0.7228; 0.5218 0.2349 0.7677; 0.3080 0.1713 0.9270; 0.4979 0.4503 0.9253; 0.3400 0.4638 0.2829; 0.5052 0.7775 0.2731; 0.3508 0.6677 0.4589; 0.5158 0.9162 0.4973; 0.3155 0.4916 0.6932; 0.5403 0.7502 0.6867; 0.3430 0.6474 0.0273; 0.4555 0.8664 0.9304; 0.6649 0.9932 0.1827; 0.8311 0.2242 0.2379; 0.6563 0.1542 0.4352; 0.8209 0.4090 0.4305; 0.6766 0.9982 0.7356; 0.8231 0.2558 0.6916; 0.6761 0.1621 0.9958; 0.8015 0.4077 0.0094; 0.6242 0.4963 0.2369; 0.8632 0.7716 0.1838; 0.6747 0.6625 0.4376; 0.8308 0.9077 0.4629; 0.7076 0.5200 0.7140; 0.8478 0.7620 0.7608; 0.6658 0.6614 0.0166; 0.8510 0.9426 0.9702"}}, "run_times": ["one route's r²SCAN+rVV10 relaxations and elastic bands in our DFT code, with starts and steps from PET-MAD (96 atoms): 2,646 s on 8 vCPUs (Intel Xeon).", "a search for paths with PET-MAD, and its r²SCAN+rVV10 saddles in our DFT code, 2 runs (96 atoms): 2,224 to 9,661 s each on 16 vCPUs (Intel Xeon).", "r²SCAN+rVV10 single points in our DFT code, with a search for lower electronic states and Bader charges (96 atoms): 1,021 s on 8 vCPUs (Intel Xeon).", "the phases, bands and saddle relaxed again in r²SCAN, in our DFT code, with steps from PET-MAD (96 atoms): 2,248 s on 8 vCPUs (Intel Xeon).", "r²SCAN single points in our DFT code, with a search for lower electronic states (96 atoms): 503 s on 8 vCPUs (Intel Xeon).", "the phases, bands and saddle relaxed again in PBEsol, in our DFT code, with steps from PET-MAD (96 atoms): 463 s on 8 vCPUs (AMD EPYC).", "PBEsol single points in our DFT code, with a search for lower electronic states (96 atoms): 147 s on 8 vCPUs (Intel Xeon).", "the phases, bands and saddle relaxed again in LDA, in our DFT code, with steps from PET-MAD (96 atoms): 572 s on 8 vCPUs (AMD EPYC).", "LDA single points in our DFT code, with a search for lower electronic states (96 atoms): 137 s on 8 vCPUs (Intel Xeon).", "HSE06 single points in our DFT code, with a search for lower electronic states (96 atoms): 1,390 s on 16 vCPUs (Intel Xeon).", "r²SCAN+rVV10 single points in our DFT code, with a search for lower electronic states and Berry phases (96 atoms): 1,233 s on 8 vCPUs (Intel Xeon).", "r²SCAN single points in our DFT code, with a search for lower electronic states and Berry phases (96 atoms): 1,009 s on 8 vCPUs (Intel Xeon).", "PBEsol single points in our DFT code, with a search for lower electronic states and Berry phases (96 atoms): 190 s on 8 vCPUs (AMD EPYC).", "LDA single points in our DFT code, with a search for lower electronic states and Berry phases (96 atoms): 159 s on 8 vCPUs (AMD EPYC)."]}